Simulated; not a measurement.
{"formula": "CrRh2Ir", "space_group": "Amm2", "property": "Mössbauer parameters", "of": {"nucleus": "193Ir"}, "method": {"name": "r²SCAN", "program": "dft", "known_error": "These runs use the DFT code's usual PAW data, as the ground state did."}, "notes": ["The hyperfine field rests on the calculated magnetic order, leaves out its orbital and dipolar parts, which can be as large, and isn't given as a value. It has hardly been tested at this nucleus, and may be several times off.", "Spin–orbit coupling is left out, which can move the gradients at and beside Ir. In our tests it moved some heavy elements' by next to nothing, and Bi's in Bi₂Se₃ by over half.", "The gradients are those of the magnetic state, whose order, uneven filling of the orbitals or slight distortion can give a site a gradient or an asymmetry that the structure's symmetry forbids.", "The remaining notes are on the crystal's structure and ground state.", "r²SCAN puts the magnetic metals Cr, Fe and Co too low in energy beside many of their compounds, so one that has been made can seem unstable, most of all where that element is among its competing phases.", "r²SCAN can give a metal moments that are too large, or that the real one lacks, and can choose the wrong order."], "caution": "The crystal's structure or ground state is in some doubt; see the notes after the results.", "values": {"sites": {"Ir": {"isomer_shift_mm_per_s": 0.9, "quadrupole_splitting_mm_per_s": -0.68, "Vzz_1e21_V_per_m2": -4.26, "asymmetry": 0.46, "Vzz_axis": "at 57° to its shortest bond (to Cr)", "contact_hyperfine_field_T": null}}}, "structure": {"cell": {"a": 4.301, "b": 5.407, "c": 9.337}, "sites": [["Cr", "2a", 0, 0, 0], ["Cr", "2b", 0.5, 0, 0.3325], ["Rh", "2a", 0, 0, 0.4978], ["Rh", "2b", 0.5, 0, 0.8339], ["Rh", "4d", 0, 0.248, 0.2506], ["Ir", "4e", 0.5, 0.2478, 0.0819]], "relaxed_in": "r²SCAN", "starting_structure": "a calculated one from the Open Quantum Materials Database"}, "ground_state": {"method": "r²SCAN", "program": "dft", "energy_above_hull_meV_per_atom": 27, "magnetic_order": "antiferromagnetic", "kind_of_order_is_decided_in_this_method": false}, "notes_on_the_results": {"notes": ["The parameters are for atoms at rest. Velocities are for the γ ray of 73 keV. The splitting has the sign of eQVzz, for the ground level's tabulated quadrupole moment Q of +751 mb (Stone, IAEA, INDC(NDS)-0833, 2021).", "At Ir, a coarser mesh of k-points changes the quadrupole splitting by 0.04 mm/s.", "At Ir the calculation gives a contact hyperfine field of size 23.1 T.", "By Löwdin's projections in the DFT code, Ir's d orbitals hold 7.88 electrons, and dxy + dx²−y² − (dxz + dyz)/2 − dz² is +0.02, with z along the axis of Vzz. These counts move charge from anions to cations, so they compare only between sites with like neighbours, and to about 0.03 electron. A positive imbalance makes Vzz more positive, but uneven p orbitals, which aren't counted, often outweigh it.", "The isomer shift is against Ir metal, from the density at the nucleus by a straight line that is fitted to the measured shifts of 7 sites. So few sites make the known error itself unsure, and five of them are complex ions, which we calculated in salts of our own choice.", "The remaining notes are on the crystal's structure and ground state.", "In its magnetic order, a distortion shifts atoms by up to 0.02 Å, which is averaged out in the structure that is given."]}, "run_times": {"this_property": ["r²SCAN single point with electric field gradients (16 atoms, 1,000 k-points, spin-polarised): 8.8 min on 16 vCPUs (Intel Xeon).", "r²SCAN single point with electric field gradients on a coarser k-mesh as a check (16 atoms, 405 k-points, spin-polarised): 2.5 min on 16 vCPUs (Intel Xeon).", "r²SCAN single point (16 atoms, 432 k-points, spin-polarised): 3.3 min on 16 vCPUs (AMD EPYC).", "Together these used 3.9 vCPU-hours."]}}